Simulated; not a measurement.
{"formula": "ScAu4In", "space_group": "Cmmm", "property": "optical response and colour of a metal", "method": {"name": "r²SCAN", "program": "dft", "known_error": "In our tests on 21 metals, its reflectance near 633 nm missed the measured one by 4 percentage points in the median, but by 19 to 28 in copper, TiN and AuAl₂, and in an earlier test by 38 in VN."}, "notes": ["The spectrum is that of independent particles, without local fields or spin–orbit coupling. The free electrons' damping isn't calculated, but taken as 0.1 eV. The transitions between bands are smeared by 0.1 eV, and their lifetimes, which would smooth peaks and dips, are left out.", "A reflectance is a flat surface's at normal incidence, and the colour is that of its mirror reflection in daylight. They and ε are means over polarisations. The film is free-standing and has that mean ε, and the sunlight is AM1.5G. The sphere is far smaller than the wavelength, and a value for a range is a mean over photon energy. The dip is the lowest clear local minimum from 390 to 750 nm, and its place is only rough.", "r²SCAN puts the filled d bands of Au too high, so any transitions from them begin too low, in a true metal by some tenths of an eV.", "The lowest plasmon is taken as the first energy at which ε₁ rises through zero with an ε₂ under 2, or under 5 if that zero is sharp. The strongest peak of energy loss can lie far higher. Over 8 eV ε₁ often grazes zero, so the plasmon can be many eV wide, and another zero could have counted. Its energy hasn't been tested against measurement."], "structure": {"cell": {"a": 4.999, "b": 8.9, "c": 4.986}, "sites": [["Sc", "2a", 0, 0, 0], ["Au", "4i", 0, 0.3333, 0], ["Au", "4j", 0, 0.1639, 0.5], ["In", "2c", 0.5, 0, 0.5]], "relaxed_in": "r²SCAN", "starting_structure": "a calculated one from the Alexandria database"}, "values": {"unscreened_plasma_energy_of_free_electrons_eV": 5.01, "least_unscreened_plasma_energy_over_polarisations_eV": 4.65, "polarisation_of_plasmon_and_onset": "along a", "lowest_plasmon_eV": 11.03, "interband_onset_eV": null, "reflectance_percent": {"450 nm": 57, "550 nm": 56, "633 nm": 52, "650 nm": 52}, "permittivity_at_633_nm": {"ε1": 3.7, "ε2": 21}, "dip_in_reflectance": {"wavelength_nm": 700, "reflectance_percent": 52}, "interband_ε2": {"0.5 eV": 42, "0.75 eV": 28, "1 eV": 28, "1.25 eV": 25, "1.5 eV": 22, "2 eV": 21, "3 eV": 15, "5 eV": 7.8}, "colour_CIELAB": {"L*": 79, "a*": -1, "b*": -1, "C*": 2}, "sunlight_absorbed_by_an_opaque_piece_percent": 41, "daylight_through_a_10_nm_film_percent": 20, "width_of_hyperbolic_range_eV": 0.0, "absorption_of_a_small_sphere_in_water_um2_per_um3": {"400 to 700 nm": 13, "700 to 1350 nm": 5.8}, "mean_interband_ε2_from_800_to_2500_nm": 28}, "ground_state": {"method": "r²SCAN", "program": "dft", "energy_above_hull_meV_per_atom": 20, "magnetic_order": "none"}, "notes_on_the_results": {"notes": ["The free electrons' plasma energy is 5.01 eV (5.2 along a, 4.6 along b and 5.1 along c). The plasmon is given for light polarised along a, where the crystal conducts best. That polarisation's ε₁ first rises through zero at 1.59 eV, but with an ε₂ of 20 that is too damped to count as a plasmon. The lowest zero that is sharp, or has little loss, is the plasmon at 11.03 eV.", "For light polarised along a, the ε₂ of the transitions between bands is already over 1 at 0.3 eV, the lowest energy that is looked at, so no onset is given. A clear window, in which it stays under 1 just above the plasmon, is looked for only where the plasmon lies under 5 eV.", "At 633 nm, depending on the polarisation, it reflects 53% along a, 51% along b and 53% along c, a contrast of 3 points by the unrounded values.", "The absorption of a small sphere of it in water has no strong, clear peak between 0.5 and 5 eV, but rises to 65 μm² per μm³ by 5 eV. The sphere's plasmon needs ε₁ near −3.5 and a small ε₂.", "From 1.03 eV to 1.42 eV, ε₁ is negative for one polarisation and positive for another, and that is the widest of several such stretches. But to count as hyperbolic it has to be larger in size than ε₂ in both, and no such range is 0.05 eV wide. Within that stretch it comes nearest at 1.24 eV, where ε is −6.2 + 27i along a, 5.1 + 28i along b and −8.8 + 26i along c."]}, "run_times": {"this_property": ["r²SCAN single point with independent-particle optics (6 atoms, 560 k-points, 280-point k-mesh for the optics, 89 bands, k·p interpolation between the k-points): 58 s on 4 vCPUs (AMD EPYC)."]}}